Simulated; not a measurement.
{"formula": "PtPSe4", "space_group": "C2/m", "property": "optical response and colour of a metal", "method": {"name": "r²SCAN+rVV10", "program": "dft", "known_error": "In our tests on 21 metals, its reflectance near 633 nm missed the measured one by 4 percentage points in the median, but by 19 to 28 in copper, TiN and AuAl₂, and in an earlier test by 38 in VN."}, "notes": ["The spectrum is that of independent particles, without local fields or spin–orbit coupling. The free electrons' damping isn't calculated, but taken as 0.1 eV. The transitions between bands are smeared by 0.1 eV, and their lifetimes, which would smooth peaks and dips, are left out.", "A reflectance is a flat surface's at normal incidence, and the colour is that of its mirror reflection in daylight. They and ε are means over polarisations. The film is free-standing and has that mean ε, and the sunlight is AM1.5G. The sphere is far smaller than the wavelength, and a value for a range is a mean over photon energy.", "Local fields would change ε most for light polarised perpendicular to its layers.", "The lowest plasmon is taken as the first energy at which ε₁ rises through zero with an ε₂ under 2, or under 5 if that zero is sharp. The strongest peak of energy loss can lie far higher. Over 8 eV ε₁ often grazes zero, so the plasmon can be many eV wide, and another zero could have counted. Its energy hasn't been tested against measurement."], "structure": {"cell": {"a": 13.196, "b": 3.554, "c": 6.144, "beta": 116.85}, "sites": [["Pt", "2a", 0, 0, 0], ["P", "2d", 0, 0.5, 0.5], ["Se", "4i", 0.1229, 0, 0.786], ["Se", "4i", 0.3798, 0, 0.714]], "relaxed_in": "r²SCAN+rVV10", "starting_structure": "a calculated one from the Alexandria database"}, "values": {"unscreened_plasma_energy_of_free_electrons_eV": 2.47, "least_unscreened_plasma_energy_over_polarisations_eV": 1.56, "polarisation_of_plasmon_and_onset": "in the direction in which the crystal conducts best", "lowest_plasmon_eV": 20.92, "interband_onset_eV": null, "reflectance_percent": {"450 nm": 47, "550 nm": 41, "633 nm": 40, "650 nm": 41}, "permittivity_at_633_nm": {"ε1": 14, "ε2": 11}, "interband_ε2": {"0.5 eV": 9.5, "0.75 eV": 7.3, "1 eV": 4.4, "1.25 eV": 7.9, "1.5 eV": 10, "2 eV": 11, "3 eV": 18, "5 eV": 9.6}, "colour_CIELAB": {"L*": 70, "a*": 2, "b*": -6, "C*": 6}, "sunlight_absorbed_by_an_opaque_piece_percent": 59, "daylight_through_a_10_nm_film_percent": 31, "width_of_hyperbolic_range_eV": 0.16, "absorption_of_a_small_sphere_in_water_um2_per_um3": {"400 to 700 nm": 7.6, "700 to 1350 nm": 3.1}, "mean_interband_ε2_from_800_to_2500_nm": 7.7}, "ground_state": {"method": "r²SCAN+rVV10", "program": "dft", "energy_above_hull_meV_per_atom": 93, "magnetic_order": "none"}, "notes_on_the_results": {"notes": ["The free electrons' plasma energy is 2.47 eV (3.3 along b, 2.2 at 57° from a and 1.6 at 30° from c). The plasmon is given for light polarised in the direction in which the crystal conducts best. That polarisation's ε₁ first rises through zero at 0.83 eV, but with an ε₂ of 7.7 that is too damped to count as a plasmon. The lowest zero that is sharp, or has little loss, is the plasmon at 20.92 eV.", "Up to 8 eV, the mean ε₂ of the transitions between bands has local peaks of 10 at 0.6 eV and 20 at 3.3 eV. For light polarised in the direction in which the crystal conducts best, the ε₂ of the transitions between bands is already over 1 at 0.3 eV, the lowest energy that is looked at, so no onset is given. A clear window, in which it stays under 1 just above the plasmon, is looked for only where the plasmon lies under 5 eV.", "At 633 nm, depending on the polarisation, the reflectance runs from 34 to 44%, a contrast of 10 points.", "Between 0.5 and 5 eV, a small sphere of it in water absorbs with its most prominent peak at 0.82 eV, where its cross-section for each volume is 4.4 μm² per μm³ and ε is −0.49 + 8.1i for the polarisation that absorbs most. By 5 eV that cross-section has risen further, to 52. The sphere's plasmon needs ε₁ near −3.5 and a small ε₂.", "From 0.32 eV to 0.48 eV the crystal is hyperbolic: ε₁ is negative for one polarisation and positive for another, and in both larger in size than ε₂. The loss matters least at 0.39 eV, where ε is −39 + 24i along b and 19 + 12i at 25° from c. Its lower end is set by the positive ε₁, and just beyond it ε is 9.4 + 10i at 27° from c. Its upper end is set by the negative ε₁, and just beyond it ε is −19 + 19i along b."]}, "run_times": {"this_property": ["r²SCAN+rVV10 single point with independent-particle optics (6 atoms, 480 k-points, 240-point k-mesh for the optics, 86 bands, k·p interpolation between the k-points): 44 s on 4 vCPUs (Intel Xeon)."]}}